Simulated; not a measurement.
{"formula": "Sc4Ni2AlGe4", "space_group": "C2/m", "property": "relaxed structure and formation energy", "method": {"name": "r²SCAN", "program": "dft", "known_error": "On alloys and other crystals with few anions or none in our tests, it missed measured formation enthalpies by 0.05 eV per atom and volumes by 1.5% on average. Its competing phases and elements may have used any of our builds. Put on one zero, their energies agreed within 0.13 meV per atom in nine of ten, but about one magnetic run in fifty ended in another state."}, "notes": ["A learned potential took the relaxation's first steps, and DFT finished it. No distortion of lower symmetry was looked for, except any that an order of spins or orbitals brings, so the crystal may be unstable against one.", "The hull is built from a list of measured and predicted phases of these elements, in the same method. Most of those were relaxed by a learned potential and then loosely by DFT, which in a few left the potential's cell as it was.", "In our tests the cohesive energies of 22 transition metals missed by 0.4 eV per atom on average, and a compound carries its elements' errors in proportion.", "The states at the Fermi level are averaged over about 0.1 eV.", "A label such as Sc1 counts that element's sites, in the structure's order.", "The formation energy is relative to hcp Sc (ferromagnetic in r²SCAN, unlike the real metal; the moments lower that metal by about 40 meV per Sc atom), ferromagnetic fcc Ni, fcc Al and diamond Ge.", "Our list of phases has no other structure of this formula, so none was compared."], "values": {"formation_energy_eV_per_atom": -0.817, "energy_above_hull_meV_per_atom": 25, "cohesive_energy_eV_per_atom": 4.87, "band_gap_eV": 0.0, "states_at_fermi_level_per_eV_per_atom": 0.33, "unenhanced_sommerfeld_coefficient_mJ_per_K2_per_mol_of_atoms": 0.77, "density_g_per_cm3": 5.56, "volume_Å3_per_atom": 16.7, "magnetic_order": "none", "dimensions_of_bonding": 3, "is_polar": false, "nearest_neighbours_Å": {"Ni–Ge": 2.37, "Al–Ge": 2.66, "Sc–Ge": 2.71, "Sc–Ni": 2.79}, "neighbours": {"Sc1": "5 Ge (2 at 2.71 and 3 at 2.80 Å), 3 Ni (1 at 2.94 and 2 at 3.21 Å), 2 Al at 3.15 Å and 5 Sc at 3.29 to 3.51 Å", "Sc2": "3 Ni (1 at 2.79 and 2 at 2.92 Å), 6 Ge (2 at 2.83, 2 at 2.84 and 2 at 2.94 Å), 2 Al at 3.18 Å and 4 Sc at 3.34 to 3.51 Å [1 more Ge at 3.41 Å]", "Ni": "4 Ge (1 at 2.37, 2 at 2.38 and 1 at 2.44 Å), 6 Sc at 2.79 to 3.21 Å and 2 Ni at 2.86 Å", "Al": "4 Ge (2 at 2.66 and 2 at 2.77 Å) and 8 Sc (4 at 3.15 and 4 at 3.18 Å) [cuboctahedron]", "Ge1": "1 Ni at 2.37 Å, 1 Ge at 2.47 Å, 1 Al at 2.66 Å and 6 Sc (2 at 2.71, 2 at 2.83 and 2 at 2.94 Å)", "Ge2": "3 Ni (2 at 2.38 and 1 at 2.44 Å), 1 Al at 2.77 Å and 5 Sc (3 at 2.80 and 2 at 2.84 Å)"}, "shortest_distances_of_other_pairs_Å": {"Al–Al": 4.0}, "lowest_mixture_of_other_formulas": [{"formula": "ScGe", "space_group": "Cmcm", "share_of_atoms": 0.545, "formation_energy_eV_per_atom": -0.895, "structure_is_from": "the Materials Project"}, {"formula": "ScNiGe", "space_group": "Pnma", "share_of_atoms": 0.273, "formation_energy_eV_per_atom": -0.849, "structure_is_from": "the Materials Project"}, {"formula": "NiAl", "space_group": "Pm-3m", "share_of_atoms": 0.182, "formation_energy_eV_per_atom": -0.676, "structure_is_from": "the Materials Project"}], "energy_above_that_mixture_meV_per_atom": 25}, "structure": {"cell": {"a": 14.531, "b": 3.996, "c": 6.64, "beta": 107.62}, "sites": [["Sc", "4i", 0.3446, 0, 0.0675], ["Sc", "4i", 0.4131, 0, 0.6168], ["Ni", "4i", 0.2224, 0, 0.6243], ["Al", "2a", 0, 0, 0], ["Ge", "4i", 0.0668, 0, 0.668], ["Ge", "4i", 0.192, 0, 0.2427]], "relaxed_in": "r²SCAN", "before_relaxation": {"source": "a guess, made by putting other elements into a structure that a learned potential had relaxed, and scaling its cell", "space_group": "C2/m", "cell": {"a": 14.692, "b": 3.972, "c": 6.717, "beta": 107.74}, "sites": [["Sc", "4i", 0.3441, 0, 0.0684], ["Sc", "4i", 0.4125, 0, 0.6142], ["Ni", "4i", 0.2222, 0, 0.6169], ["Al", "2a", 0, 0, 0], ["Ge", "4i", 0.069, 0, 0.6601], ["Ge", "4i", 0.1965, 0, 0.2442]]}}, "notes_on_the_results": {"notes": ["No lower state came from starting with parallel or opposed spins."]}, "run_times": {"relaxation_and_ground_state": ["The learned potential PET-OMat, first guess at the structure, which DFT may not use (11 atoms): 10 s on 4 vCPUs (AMD EPYC).", "r²SCAN single point, 4 runs (11 atoms): from 16 s (200 k-points, light settings) to 21 s (60 k-points, spin-polarised) on 4 vCPUs (AMD EPYC), summing to 69 s.", "r²SCAN single point, 9 runs: from 9 s (11 atoms, 200 k-points, spin-polarised, light settings) to 31 s (22 atoms, 96 k-points, spin-polarised, light settings) on 16 vCPUs (AMD EPYC), summing to 2.7 min.", "r²SCAN relaxation (11 atoms, 225 k-points, 6 steps): 16 s on 16 vCPUs (AMD EPYC).", "r²SCAN single point with band energies (11 atoms, 240 k-points, bands at 366 k-points): 21 s on 16 vCPUs (Intel Xeon).", "Together these used 58 vCPU-minutes."]}}